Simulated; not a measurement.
{"formula": "K3NpBr6", "space_group": "P2_1/c", "property": "magnetic ground state among collinear orders", "method": {"name": "r²SCAN+rVV10", "program": "dft", "known_error": "On compounds of Ce, Yb and the actinides in our tests, it told rightly whether a magnet has a net moment or is an antiferromagnet in 29 of 41, and gave moments to 30 of 43 that have no magnetic order."}, "notes": ["The moments are spins alone, and a site's is that within a sphere whose radius is about 0.4 of its atom's shortest bond.", "The values with spin–orbit coupling rest on a further run, with no atom moved and the spins started along c. All the others leave it out. A small change in an actinide's spin doesn't show that the coupling matters little.", "A partly filled 5f shell has several states in r²SCAN, and a calculation can end in one that is up to 0.1 eV per atom above the lowest, with another gap and another ranking of the magnetic orders.", "The moments on neptunium are the spins alone, without the orbital moment, which opposes the spin and is usually as large or larger. The real moments on neptunium, and their order, may be quite different, or they may vanish.", "r²SCAN puts the filled 5f levels of neptunium too high and the empty ones too low, so the real gap may be much wider than r²SCAN's, as it was by 1.5 to 2 eV in our tests of three dioxides.", "With spin–orbit coupling a gap in r²SCAN+rVV10 is usually too narrow, so it needn't be nearer the real one than the gap without."], "caution": "Some of these results are doubtful; see the notes after them.", "structure": {"cell": {"a": 7.565, "b": 8.465, "c": 13.219, "beta": 122.67}, "sites": [["K", "2a", 0, 0, 0], ["K", "4e", 0.2061, 0.0946, 0.7463], ["Np", "2d", 0.5, 0, 0.5], ["Br", "4e", 0.1247, 0.1734, 0.4361], ["Br", "4e", 0.2687, 0.705, 0.4254], ["Br", "4e", 0.4079, 0.0613, 0.261]], "relaxed_in": "r²SCAN+rVV10", "starting_structure": "a calculated one from the Alexandria database"}, "values": {"magnetic_order": "ferromagnetic", "kind_of_order_is_decided_in_this_method": false, "net_moment_μB_per_formula_unit": 4.0, "magnetisation_T": 0.13, "site_moments_μB": {"Np": 3.76}, "with_spin_orbit": {"sizes_of_spin_moments_μB": {"Np": 3.63}, "net_spin_moment_μB_per_formula_unit": 3.88}, "without_it_on_the_same_k_points": {"sizes_of_spin_moments_μB": {"Np": 3.76}, "net_spin_moment_μB_per_formula_unit": 4.0}, "list_of_orders": [{"order": "spins opposed in all of the Np–Np pairs at 7.56 Å and half at 7.85 Å", "energy_meV_per_magnetic_atom": -0.9}, {"order": "spins opposed in all of the Np–Np pairs at 7.56 Å and none at 7.85 Å", "energy_meV_per_magnetic_atom": -0.8}, {"order": "spins opposed in all of the Np–Np pairs at 7.56 Å and all at 7.85 Å", "energy_meV_per_magnetic_atom": -0.6}, {"order": "spins opposed in none of the Np–Np pairs at 7.56 Å and all at 7.85 Å", "energy_meV_per_magnetic_atom": -0.6}, {"order": "parallel spins", "energy_meV_per_magnetic_atom": 0}]}, "ground_state": {"method": "r²SCAN+rVV10", "program": "dft", "energy_above_hull_meV_per_atom": 39}, "notes_on_the_results": {"notes": ["By their coarse meshes of k-points, the list's energies can be several meV off.", "The magnetic order is undecided, since the lowest states are too close to rank with confidence. One of them has opposed spins and no net moment, and the values are for another. The spins lie 7.6 Å or more apart and hardly couple, so they would be paramagnetic at all but the lowest temperatures.", "This is the lowest state found from six collinear starts. The list's distances and energies, per Np, are from rougher runs with fewer k-points, on the structure relaxed from parallel spins. With the full k-points, and relaxed only where that promised a gain, the best other state lies within 0.1 meV per Np of it. The list leaves out further states, from −0.4 up."]}}